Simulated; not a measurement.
{"formula": "BaCuSn4", "space_group": "Cmcm", "property": "Bader charges", "method": {"name": "r²SCAN, with Bader's analysis of the density", "program": "our DFT code", "known_error": "In our tests on over 100 crystals, our DFT code's and VASP's mean charges of an element differed by 0.01 e in the median, and by about 0.3 e at most, in perchlorates, where our DFT code's match a calculation with all the electrons."}, "notes": ["Sites are numbered by element in the order of the structure's list, and are given only where an element's atoms differ by 0.05 e or more.", "A Bader charge is not an oxidation state: in a salt it's usually smaller, and in an alloy it also counts how the atoms share the space.", "Our own script averages the atoms' charges, and gives any maximum of the density on a bond between two like atoms of a non-metal or metalloid to those atoms.", "Electrons between the atoms, as in an electride, count as an atom's unless the density has a maximum there.", "The values leave out spin–orbit coupling.", "The remaining notes are on the crystal's structure and ground state.", "r²SCAN puts grey tin, the reference for Sn, about 0.1 eV per atom too far below white tin, the metal (against the real difference in Mehl et al., arXiv:2010.07168). So a metal's formation energy can be about 0.1 eV too high for each Sn atom, as our fit to measured intermetallics also finds, with a wide scatter. That changes its energy above the hull only where elemental Sn is a competing phase."], "values": {"mean_charges_e": {"Ba": 1.19, "Cu": -0.3, "Sn": -0.22}, "charges_of_unlike_sites_e": {"Sn1": -0.36, "Sn2": -0.17, "Sn3": -0.19}, "mean_basin_volumes_Å3": {"Ba": 27.0, "Cu": 16.6, "Sn": 29.4}}, "structure": {"cell": {"a": 4.625, "b": 19.162, "c": 7.269}, "sites": [["Ba", "4c", 0, 0.3857, 0.25], ["Cu", "4c", 0, 0.7125, 0.25], ["Sn", "4a", 0, 0, 0], ["Sn", "4c", 0, 0.5728, 0.25], ["Sn", "8f", 0, 0.1925, 0.0451]], "relaxed_in": "r²SCAN", "starting_structure": "a calculated one from the Alexandria database"}, "ground_state": {"method": "r²SCAN", "program": "our DFT code", "energy_above_hull_meV_per_atom": 99, "magnetic_order": "none"}, "run_times": {"this_property": ["Our DFT code, r²SCAN single point with Bader charges (12 atoms, 360 k-points): 20 s on 16 vCPUs (AMD EPYC)."]}}